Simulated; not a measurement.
{"formula": "NiV4S8", "space_group": "C2/m", "property": "surface energy and band edges", "of": {"face": "(2 0 -1)", "terminations": ["S, with 2 S at 0.16 Å, S at 0.39 Å and 3 V at 1.51 Å beneath it as cut", "Ni, with S at 1.27 Å, 2 S at 1.39 Å, S at 1.62 Å and V at 2.71 Å beneath it as cut"]}, "method": {"name": "r²SCAN on a slab", "program": "dft", "known_error": "Magnets with a gap are untested, and on ten faces of other crystals ionisation energies were on average 0.8 eV too low in r²SCAN and 0.4 eV off in HSE06, and up to 1.7 and 1.1 too low."}, "notes": ["Those differ slightly, which adds to the error of any difference between the runs, and can by itself fail a check.", "The slab was started in the crystal's magnetic order, and no other was tried at the face.", "The band edges given are the crystal's own.", "The surface stress is rough: in our test on one face of a metal, it went from 0.8 to 1.9 N/m with the mesh and the thickness.", "The moments are sizes, for each element's outermost atoms, however deep those lie. Each is within a sphere whose radius is about 0.4 of its atom's shortest bond, so a change in that bond at the face changes the value by that alone.", "The cut breaks 7.6 Ni–S (2.41 to 2.45 Å) and 2.5 Ni–V (2.89 Å) bonds per nm², for the two new faces together.", "The slab's two sides differ, so its energy and stress are their means, and any pair of numbers is in the order of the terminations.", "The slab's atoms weren't shaken in DFT, so any distortion that orders the orbitals at the face may have been missed. In our tests with a U on six faces whose ions have a choice of orbitals, shaking lowered two surface energies, by 12 and 23%.", "The slab is bare and stoichiometric. A learned potential (PET-OMat) chose its cut and starting positions, from which r²SCAN relaxed it, with its middle held. A reconstruction may have been missed.", "The remaining notes are on the crystal's structure and ground state.", "r²SCAN's large moments can open a gap in a chalcogenide or pnictide of Fe, Co or Ni that is really a metal, as FeSe is, though a real gap may also be over twice as wide.", "r²SCAN can choose the wrong magnetic order, or give one to a crystal that really has none."], "caution": "Some of these results are doubtful; see the notes after them.", "values": {"mean_surface_energy_J_per_m2": 0.41, "ionisation_energy_eV": [6.08, 4.54], "electron_affinity_eV": [5.86, 4.32], "work_function_eV": [5.99, 4.45], "mean_tensile_surface_stress_averaged_over_directions_N_per_m": -0.2, "outer_atoms_move_out_from_slab_middle_A": [{"S": -0.05}, {"Ni": -0.41}], "moment_within_spheres_of_topmost_atoms_μB": [{"V": 1.28, "Ni": 1.21}, {"V": 1.47, "Ni": 1.14}], "their_moment_within_spheres_in_the_crystal_μB": [{"V": 1.37, "Ni": 1.25}, {"V": 1.27, "Ni": 1.25}]}, "structure": {"cell": {"a": 11.195, "b": 6.789, "c": 7.993, "beta": 133.49}, "sites": [["Ni", "2a", 0, 0, 0], ["V", "4h", 0, 0.2805, 0.5], ["V", "4i", 0.2762, 0, 0.0391], ["S", "4i", 0.0136, 0, 0.318], ["S", "4i", 0.4415, 0, 0.6581], ["S", "8j", 0.2093, 0.2474, 0.1684]], "relaxed_in": "r²SCAN", "starting_structure": "a calculated one from the Materials Project", "slab": {"atoms": 52, "thickness_A": 22.4, "surface_cell": {"a": 6.72, "b": 6.72, "gamma": 60.7}}}, "ground_state": {"method": "r²SCAN", "program": "dft", "energy_above_hull_meV_per_atom": 22, "magnetic_order": "antiferromagnetic"}, "notes_on_the_results": {"notes": ["The slab has no gap. That may be because its faces have states of their own or charge passes between them, but also because its d or f electrons have filled other orbitals than in the crystal, so all its values are doubtful.", "A calculation of the band edges in HSE06 failed, since the slab's spins changed in one of its runs.", "The surface stress isn't converged with thickness: a thinner slab gives 0.3 N/m.", "Another cut of this face gives 0.36 J/m², as the mean of its two sides.", "The remaining notes are on the crystal's structure and ground state.", "In its magnetic order, a distortion shifts atoms by up to 0.03 Å, which is averaged out in the structure that is given."]}, "run_times": {"this_property": ["The learned potential PET-OMat, first guess at the structure, which DFT may not use (26 atoms): 10 s on 4 vCPUs (AMD EPYC).", "The learned potential PET-OMat, screening and relaxations of candidate slabs, 4 runs: from 61 s (at most 96 atoms, 1 face) to 6.8 min (at most 200 atoms, 6 faces) on 16 vCPUs, summing to 15 min.", "r²SCAN single point, 10 runs (spin-polarised, cell with vacuum): from 4.2 min (156 atoms, 10 k-points) to 44 min (156 atoms, 27 k-points) on 32 vCPUs, summing to 2.6 h.", "r²SCAN single point, 25 runs (spin-polarised): from 31 s (52 atoms, 6 k-points, cell with vacuum) to 6.3 min (78 atoms, 40 k-points, cell with vacuum) on 16 vCPUs, summing to 73 min.", "r²SCAN single point, 3 runs (26 atoms, spin-polarised): from 4.1 min (9 k-points, cell with vacuum) to 45 min (567 k-points) on 16 vCPUs (AMD EPYC), summing to 55 min.", "r²SCAN relaxation in a fixed cell, 10 runs (spin-polarised, cell with vacuum): from 50 s (26 atoms, 16 k-points, 6 steps) to 11 min (104 atoms, 8 k-points, 8 steps) on 16 vCPUs, summing to 44 min.", "r²SCAN relaxation in a fixed cell, 5 runs (spin-polarised, cell with vacuum): from 7.0 min (104 atoms, 24 k-points, 6 steps) to 15 min (156 atoms, 12 k-points, 8 steps) on 32 vCPUs, summing to 50 min.", "HSE06 single point with band energies (26 atoms, 18 k-points, bands at 4 k-points, spin-polarised): 2.6 min on 16 vCPUs (AMD EPYC).", "PBEsol+U single point, 6 runs (26 atoms, 9 k-points, spin-polarised): 27 to 57 s each on 4 vCPUs (AMD EPYC), summing to 4.5 min.", "PBEsol+U search for the lowest filling of the orbitals (26 atoms, 9 k-points, spin-polarised, light settings): 9.1 min on 4 vCPUs (AMD EPYC).", "HSE06 single point with band energies (26 atoms, 18 k-points, bands at 4 k-points, spin-polarised): 18 min on 16 vCPUs (AMD EPYC).", "r²SCAN single point with band energies (26 atoms, 18 k-points, bands at 1 k-point, spin-polarised): 33 s on 4 vCPUs (AMD EPYC).", "r²SCAN single point with band energies (104 atoms, 40 k-points, bands at 14 k-points, spin-polarised, cell with vacuum): 13 min on 32 vCPUs (Intel Xeon).", "r²SCAN single point with band energies (26 atoms, 50 k-points, bands at 1 k-point, spin-polarised): 27 s on 16 vCPUs (AMD EPYC).", "HSE06 single point, with its SCF unconverged, 4 runs (104 atoms, 3 k-points, spin-polarised, cell with vacuum): 14 to 64 min each on 32 vCPUs, summing to 2.2 h.", "HSE06 single point, with its SCF unconverged, 3 runs (52 atoms, 6 k-points, spin-polarised, cell with vacuum): 10 to 12 min each on 16 vCPUs (AMD EPYC), summing to 33 min.", "r²SCAN relaxation in a fixed cell (26 atoms, 36 k-points, spin-polarised, cell with vacuum, 4 steps): 5.8 min on 16 vCPUs (AMD EPYC).", "r²SCAN relaxation in a fixed cell, 2 runs (52 atoms, spin-polarised, cell with vacuum, 8 steps): 53 min (8 k-points) and 89 min (36 k-points) on 32 vCPUs (AMD EPYC).", "r²SCAN relaxation in a fixed cell, with its SCF unconverged, 2 runs (52 atoms, spin-polarised, cell with vacuum): 12 min (8 k-points) and 25 min (36 k-points) on 16 vCPUs (AMD EPYC).", "HSE06 single point (26 atoms, 9 k-points, spin-polarised, cell with vacuum): 36 min on 16 vCPUs (AMD EPYC).", "HSE06 single point, unfinished, 3 runs (52 atoms, 6 k-points, spin-polarised, cell with vacuum): 5.0 h each on 16 vCPUs (AMD EPYC), summing to 15 h.", "Together these used 590 vCPU-hours.", "These runs were for 6 cuts of its faces together."]}}